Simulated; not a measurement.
{"material": "Mo(110) on Sc₂O₃(110) (bixbyite structure)", "family": "metal films on oxides and halides", "design": {"metal": "Mo(110)", "substrate": "Sc2O3(110)"}, "interface": "Mo(110) on Sc₂O₃(110) (bixbyite structure)", "metal_structure": "bcc", "model": "A clean film on a clean face, at 0 K. It is strained to a common cell with at least six of its atoms to a layer, and never to a smaller one or a multiple of that, even where the two lattices match, so it usually meets the face at many different sites. The work of adhesion is the work to part them, or twice the metal's surface energy if that is less. The contact angle follows from it by the Young–Dupré equation.", "method": "r²SCAN+rVV10 with PAW at 450 eV, in the DFT code. The learned potential PET-MAD searched for the face's reconstruction and the film's placing, and DFT relaxed the lowest that it found, with the ceramic's lower half held and the film's outer layers rigid. There is no dipole correction. Each material's crystal and surface energy, and an insulator's band edges, were calculated once beforehand, and aren't among this design's timed runs.", "check_against_measurements": {"summary": "The work of adhesion was compared with published wetting, mostly read at second hand (Harding 1970, Ogino 1973, Li 1992, Gladkikh 2015, and others). Nearly all is of liquid drops, whose works were divided by 0.78, the median ratio of the liquids' measured tensions to the calculated surface energies. On 46 pairs, changes were 0.73 J/m² off, against 0.84 for predicting none, but changes of substrate alone were no better than predicting none, and Fe, Co and Ni on silica came out about 1 J/m² too low. So the least change is supported only for a change of metal. A single contact angle, fitted to all pairs, does better, at 0.60. Pairs that reacted in the laboratory were left out, though some are allowed here, such as Ti on MgO. The angle was not scored, and the height and the barrier are unchecked. Three pairs that were found later, on Y₂O₃ and BaTiO₃, were missed by 0.4 to 0.6 J/m², and leave those figures nearly as they are. Only 16 of the listed crystals were compared, so the rest are unchecked, as are films of Sb, Bi and compounds.", "properties": {"work of adhesion": {"bar": "missed, with an error in a change of 0.73 J/m² where at most 0.45 was allowed, and 73% of signs right where 80% were needed", "least_change_taken_as_resolved": "0.8 J/m²"}}, "failed": {"a work of adhesion's change between two substrates": "an error in a change of 0.68 J/m², against a bar of 0.45 and 0.60 for predicting no change"}}, "known_limit": "The work to part is the strained film's, while the metal's surface energy is the unstrained one. The contact angle, the cap on the work of adhesion and any interface energy therefore mix the two, and may be biased where the strain changes the film's area by over 5%, as it does in this cell. The size of that bias wasn't calculated.", "work_of_adhesion_J_per_m2": 1.64, "work_to_part_J_per_m2": 1.64, "work_to_part_before_sides_relax_J_per_m2": 2.31, "work_to_part_by_PET_MAD_J_per_m2": 1.32, "contact_angle_degrees": 121, "metal_surface_energy_J_per_m2": 3.37, "ceramic_surface_energy_mean_of_both_faces_J_per_m2": 1.65, "first_layer_above_highest_ceramic_atom_angstrom": 1.78, "first_layer_to_nearest_ceramic_atom": {"Mo–Sc": {"least_angstrom": 2.71, "mean_angstrom": 3.02}, "Mo–O": {"least_angstrom": 2.13, "mean_angstrom": 2.54}}, "in_the_top_angstrom_of_a_cell_of_the_bare_face": "6 O and 4 Sc", "area_angstrom2": 68.1, "film_principal_strains": [0.0406, 0.0406], "angle_as_laid_between_film_shortest_in_plane_bond_and_face_shortest_repeat_degrees": 0.0, "k_mesh": [3, 3, 1], "electron_barrier_with_HSE06_edges_eV": 1.45, "ceramic_HSE06_gap_on_its_mesh_eV": 5.7, "barrier_range_over_the_middle_atoms_eV": 0.45, "barrier_definition": "The bulk's HSE06 conduction edge, lined up on the electrostatic potential at the slab's middle atoms, less the slab's r²SCAN+rVV10 Fermi level. The range is the span of those atoms' line-ups. That span is between single sites of a thin, relaxed slab, and isn't the mean's error. In 173 test designs the innermost atoms alone moved the mean by at most about 0.25 eV.", "bulk_HSE06_and_r2SCAN_edges_seconds_on_16_CPUs": 738, "structure_relaxed_by_PET_MAD": {"cell_angstrom": [[-2.833, 8.012, 0.0], [-8.498, 0.0, 0.0], [0.0, 0.0, 32.145]], "elements": ["Sc", "O", "O", "O", "Sc", "Sc", "O", "O", "O", "Sc", "O", "Sc", "O", "O", "Sc", "Sc", "O", "O", "Sc", "O", "Sc", "O", "O", "O", "Sc", "Sc", "O", "O", "O", "Sc", "O", "Sc", "O", "O", "Sc", "Sc", "O", "O", "Sc", "O", "Sc", "O", "O", "O", "Sc", "Sc", "O", "O", "O", "Sc", "O", "Sc", "O", "O", "Sc", "Sc", "O", "O", "Sc", "O", "Sc", "O", "O", "O", "Sc", "Sc", "O", "O", "O", "Sc", "O", "Sc", "O", "O", "Sc", "Sc", "O", "O", "Sc", "O", "Mo", "Mo", "Mo", "Mo", "Mo", "Mo", "Mo", "Mo", "Mo", "Mo", "Mo", "Mo", "Mo", "Mo", "Mo", "Mo", "Mo", "Mo", "Mo", "Mo", "Mo", "Mo", "Mo", "Mo", "Mo", "Mo", "Mo", "Mo", "Mo", "Mo", "Mo", "Mo", "Mo", "Mo", "Mo", "Mo"], "positions_angstrom": [[-7.443, 5.086, 5.617], [-3.142, 1.201, 5.5], [-3.72, 6.732, 5.508], [-8.065, 7.026, 5.58], [-4.467, 2.662, 5.794], [-10.151, 6.725, 5.796], [-7.642, 0.672, 5.874], [-9.337, 4.728, 5.83], [-6.386, 3.327, 5.669], [-1.221, 0.722, 5.96], [-3.653, 3.979, 7.0], [-6.903, 7.855, 7.01], [-6.36, 5.746, 7.156], [-9.188, 2.316, 7.304], [-4.261, 5.977, 7.326], [-7.137, 2.012, 7.245], [-5.024, 1.665, 7.42], [-2.196, 6.198, 7.683], [-1.625, 4.112, 7.621], [-4.843, 7.965, 7.674], [-4.477, 3.147, 8.888], [-7.681, 0.73, 8.933], [-7.677, 7.304, 8.915], [-6.605, 3.238, 8.996], [-6.884, 5.288, 9.134], [-1.202, 1.279, 9.107], [-8.908, 4.862, 9.195], [-4.722, 5.174, 9.267], [-2.437, 3.002, 9.269], [-9.705, 6.878, 9.362], [-2.162, 0.096, 10.507], [-6.889, 1.864, 10.559], [-4.737, 2.042, 10.587], [-2.42, 5.863, 10.77], [-7.082, 8.01, 10.808], [-1.422, 4.009, 10.836], [-8.91, 2.149, 10.91], [-6.601, 5.97, 11.083], [-4.452, 6.153, 11.085], [-9.168, 7.912, 11.157], [-1.617, 1.144, 12.299], [-8.912, 4.988, 12.44], [-6.599, 2.823, 12.436], [-2.432, 3.134, 12.485], [-10.112, 6.726, 12.545], [-4.457, 2.72, 12.57], [-4.739, 4.776, 12.698], [-3.658, 0.734, 12.76], [-3.658, 7.286, 12.76], [-6.879, 4.876, 12.802], [-9.259, 7.994, 14.003], [-9.753, 3.852, 14.027], [-0.685, 1.783, 14.068], [-6.332, 6.316, 14.277], [-7.084, 1.977, 14.258], [-4.244, 6.02, 14.305], [-2.177, 5.679, 14.375], [-5.007, 2.282, 14.648], [-4.436, 0.161, 14.552], [-7.71, 3.986, 14.704], [-10.118, 7.121, 15.786], [-4.894, 4.796, 16.126], [-2.085, 3.293, 15.859], [-3.767, 7.262, 15.932], [-1.267, 1.264, 16.035], [-6.904, 5.231, 16.02], [-3.326, 0.922, 16.211], [-7.541, 1.154, 16.133], [-8.037, 6.951, 16.271], [-4.039, 2.908, 16.414], [-7.634, 4.181, 17.667], [-3.939, 5.937, 17.596], [-10.412, 6.019, 17.462], [-5.225, 1.961, 18.072], [-1.239, 4.096, 17.613], [-7.216, 8.061, 17.764], [-5.601, 6.957, 18.422], [-0.897, 2.037, 17.927], [-7.315, 2.19, 17.811], [-3.269, 3.971, 18.299], [-16.653, 13.766, 20.196], [-15.582, 11.033, 19.934], [-13.558, 12.909, 20.09], [-14.407, 8.335, 20.226], [-12.3, 10.068, 20.048], [-18.828, 12.078, 20.106], [-11.344, 7.549, 20.25], [-17.533, 9.201, 20.115], [-19.726, 14.59, 20.264], [-18.078, 14.177, 22.255], [-17.137, 11.492, 22.167], [-14.965, 13.26, 22.213], [-16.132, 8.848, 22.23], [-13.983, 10.632, 22.152], [-11.817, 12.352, 22.202], [-12.992, 7.94, 22.258], [-10.786, 9.752, 22.208], [-9.883, 7.049, 22.244], [-16.492, 13.729, 24.422], [-15.548, 11.058, 24.422], [-13.345, 12.838, 24.422], [-14.604, 8.387, 24.422], [-12.4, 10.168, 24.422], [-18.695, 11.948, 24.422], [-11.456, 7.497, 24.422], [-17.751, 9.277, 24.422], [-19.64, 14.619, 24.422], [-18.066, 14.174, 26.645], [-17.122, 11.503, 26.645], [-14.918, 13.284, 26.645], [-16.177, 8.832, 26.645], [-13.974, 10.613, 26.645], [-11.771, 12.393, 26.645], [-13.03, 7.942, 26.645], [-10.827, 9.722, 26.645], [-9.882, 7.052, 26.645]]}, "structure_relaxed_by_DFT": {"cell_angstrom": [[-2.833, 8.012, 0.0], [-8.498, 0.0, 0.0], [0.0, 0.0, 32.145]], "elements": ["Sc", "O", "O", "O", "Sc", "Sc", "O", "O", "O", "Sc", "O", "Sc", "O", "O", "Sc", "Sc", "O", "O", "Sc", "O", "Sc", "O", "O", "O", "Sc", "Sc", "O", "O", "O", "Sc", "O", "Sc", "O", "O", "Sc", "Sc", "O", "O", "Sc", "O", "Sc", "O", "O", "O", "Sc", "Sc", "O", "O", "O", "Sc", "O", "Sc", "O", "O", "Sc", "Sc", "O", "O", "Sc", "O", "Sc", "O", "O", "O", "Sc", "Sc", "O", "O", "O", "Sc", "O", "Sc", "O", "O", "Sc", "Sc", "O", "O", "Sc", "O", "Mo", "Mo", "Mo", "Mo", "Mo", "Mo", "Mo", "Mo", "Mo", "Mo", "Mo", "Mo", "Mo", "Mo", "Mo", "Mo", "Mo", "Mo", "Mo", "Mo", "Mo", "Mo", "Mo", "Mo", "Mo", "Mo", "Mo", "Mo", "Mo", "Mo", "Mo", "Mo", "Mo", "Mo", "Mo", "Mo"], "positions_angstrom": [[-7.443, 5.086, 5.617], [-3.142, 1.201, 5.5], [-3.72, 6.732, 5.508], [-8.065, 7.026, 5.58], [-4.467, 2.662, 5.794], [-10.151, 6.725, 5.796], [-7.642, 0.672, 5.874], [-9.337, 4.728, 5.83], [-6.386, 3.327, 5.669], [-1.221, 0.722, 5.96], [-3.653, 3.979, 7.0], [-6.903, 7.855, 7.01], [-6.36, 5.746, 7.156], [-9.188, 2.316, 7.304], [-4.261, 5.977, 7.326], [-7.137, 2.012, 7.245], [-5.024, 1.665, 7.42], [-2.196, 6.198, 7.683], [-1.625, 4.112, 7.621], [-4.843, 7.965, 7.674], [-4.477, 3.147, 8.888], [-7.681, 0.73, 8.933], [-7.677, 7.304, 8.915], [-6.605, 3.238, 8.996], [-6.884, 5.288, 9.134], [-1.202, 1.279, 9.107], [-8.908, 4.862, 9.195], [-4.722, 5.174, 9.267], [-2.437, 3.002, 9.269], [-9.705, 6.878, 9.362], [-2.162, 0.096, 10.507], [-6.889, 1.864, 10.559], [-4.737, 2.042, 10.587], [-2.42, 5.863, 10.77], [-7.082, 8.01, 10.808], [-1.422, 4.009, 10.836], [-8.91, 2.149, 10.91], [-6.601, 5.97, 11.083], [-4.452, 6.153, 11.085], [-9.168, 7.912, 11.157], [-1.625, 1.145, 12.312], [-8.902, 4.989, 12.408], [-6.606, 2.828, 12.41], [-2.437, 3.142, 12.465], [-10.118, 6.721, 12.557], [-4.461, 2.72, 12.59], [-4.737, 4.774, 12.674], [-3.654, 0.728, 12.741], [-3.661, 7.286, 12.74], [-6.878, 4.878, 12.823], [-9.26, 8.009, 13.958], [-9.74, 3.853, 14.029], [-0.676, 1.787, 14.033], [-6.326, 6.322, 14.254], [-7.081, 1.986, 14.259], [-4.246, 6.014, 14.317], [-2.177, 5.675, 14.329], [-5.007, 2.286, 14.612], [-4.436, 0.161, 14.562], [-7.699, 4.006, 14.684], [-10.124, 7.137, 15.754], [-4.879, 4.795, 16.077], [-2.073, 3.287, 15.827], [-3.777, 7.276, 15.883], [-1.274, 1.272, 16.025], [-6.892, 5.244, 16.049], [-3.328, 0.927, 16.181], [-7.55, 1.172, 16.1], [-8.034, 6.966, 16.228], [-4.035, 2.909, 16.431], [-7.639, 4.132, 17.62], [-3.918, 5.937, 17.576], [-10.404, 5.96, 17.291], [-5.223, 1.976, 17.986], [-1.242, 4.091, 17.602], [-7.233, 8.063, 17.76], [-5.627, 6.904, 18.329], [-0.917, 2.01, 17.897], [-7.328, 2.13, 17.822], [-3.278, 3.965, 18.236], [-16.681, 13.733, 20.153], [-15.597, 11.015, 19.904], [-13.576, 12.843, 20.112], [-14.415, 8.311, 20.205], [-12.332, 10.045, 20.025], [-18.837, 12.079, 20.054], [-11.365, 7.48, 20.235], [-17.552, 9.18, 20.106], [-19.776, 14.591, 20.218], [-18.096, 14.131, 22.214], [-17.149, 11.463, 22.155], [-14.978, 13.212, 22.192], [-16.152, 8.847, 22.201], [-13.994, 10.6, 22.155], [-11.828, 12.33, 22.19], [-13.005, 7.922, 22.219], [-10.808, 9.747, 22.188], [-9.898, 7.024, 22.204], [-16.507, 13.704, 24.352], [-15.563, 11.033, 24.352], [-13.36, 12.814, 24.352], [-14.618, 8.362, 24.352], [-12.415, 10.143, 24.352], [-18.71, 11.923, 24.352], [-11.471, 7.472, 24.352], [-17.766, 9.253, 24.352], [-19.655, 14.594, 24.352], [-18.081, 14.149, 26.575], [-17.136, 11.478, 26.575], [-14.933, 13.259, 26.575], [-16.192, 8.808, 26.575], [-13.989, 10.588, 26.575], [-11.786, 12.368, 26.575], [-13.045, 7.917, 26.575], [-10.842, 9.698, 26.575], [-9.897, 7.027, 26.575]]}, "notes_on_the_results": {"warnings": ["The ceramic's highest atom, from which the height is taken, is one O that stands 0.27 Å higher than the top of the bare face. It needn't have risen alone."]}, "run_times": ["search of a film's placings with PET-MAD (116 atoms): 80 s on 16 vCPUs (AMD EPYC).", "r²SCAN+rVV10 relaxation of a slab, 5 runs (36 to 116 atoms): 26 to 269 s each on 16 vCPUs (AMD EPYC).", "r²SCAN+rVV10 levels of a slab (116 atoms): 50 s on 16 vCPUs (AMD EPYC)."]}